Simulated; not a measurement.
{"formula": "Tl2MgNp3O12", "space_group": "C2/m", "property": "effective masses", "method": {"name": "r²SCAN without spin–orbit coupling or phonons, as the bare bands' conductivity masses, averaged over each edge's carriers at 300 K", "program": "The DFT code and BoltzTraP2 26.3.1"}, "notes": ["A carrier's mass is the harmonic mean over directions.", "The distance to the next band is the least at one k-point, among the states within 0.1 eV of the edge.", "A density-of-states mass is that of one band with both spins which would hold as many carriers.", "The moments are held in their order, which a real crystal may have lost at 300 K. Another order, even of nearly the same energy, can halve or double a heavy mass.", "Values are capped at 50 mₑ. A heavier mass is only rough, and the interpolation's noise can make it far too light.", "In reality an actinide's 5f bands are much changed by spin–orbit coupling and by correlation, which are left out, so the figures for any edge that is made of them are only a rough guide.", "Coordinates of k are in the reciprocal axes of the conventional cell.", "The remaining notes are on the crystal's structure and ground state.", "A partly filled 5f shell has several states in r²SCAN, and a calculation can end in one that is up to 0.1 eV per atom above the lowest, with another gap and another ranking of the magnetic orders. An order of the 5f electrons can distort a crystal far more here than it really does: in our tests it strained a cubic one by 3.5%.", "The ground state's moments on neptunium are the spins alone, without the orbital moments that spin–orbit coupling brings. The real moments on neptunium, and their order, may be quite different, or they may vanish.", "r²SCAN puts the filled 5f levels of neptunium too high and the empty ones too low, so the real gap may be much wider than r²SCAN's, as it was by 1.5 to 2 eV in our tests of three dioxides.", "The ground state's two gaps alone don't show whether spin–orbit coupling has inverted the bands.", "With spin–orbit coupling a gap in r²SCAN is usually too narrow, unless the bands are inverted, so it needn't be nearer the real one than the gap without.", "r²SCAN can choose the wrong magnetic order, or give one to a crystal that really has none."], "caution": "Some of these results are doubtful; see the notes after them.", "structure": {"cell": {"a": 12.568, "b": 7.922, "c": 7.373, "beta": 120.57}, "sites": [["Tl", "4i", 0.3278, 0, 0.4904], ["Mg", "2a", 0, 0, 0], ["Np", "2c", 0, 0, 0.5], ["Np", "4e", 0.25, 0.25, 0], ["O", "4i", 0.0616, 0, 0.3166], ["O", "4i", 0.3168, 0, 0.0755], ["O", "8j", 0.1303, 0.1851, 0.0613], ["O", "8j", 0.1326, 0.196, 0.6836]], "relaxed_in": "r²SCAN", "starting_structure": "a calculated one from the Alexandria database"}, "values": {"electron_mass_mₑ": "over 50", "electron_masses_by_direction_mₑ": {"along b": 23, "at 7° from c": "over 50", "at 7° from the normal to the bc plane": "over 50"}, "electron_density_of_states_mass_mₑ": 22, "effective_density_of_conduction_states_at_300_K_per_cm3": 2.6e+21, "conduction_bottom_at": "zone-boundary point k = (0, 0, 0.5)", "distance_to_the_next_conduction_band_of_its_spin_eV": 0.0, "distance_to_the_conduction_bottom_of_the_other_spin_eV": 0.01, "hole_mass_mₑ": "over 50", "hole_masses_by_direction_mₑ": {"at 11° from a": "over 50", "along b": "over 50", "at 11° from the normal to the ab plane": "over 50"}, "hole_density_of_states_mass_mₑ": 20, "effective_density_of_valence_states_at_300_K_per_cm3": 2.2e+21, "valence_top_at": "zone-boundary point k = (0, 0, 0.5)", "distance_to_the_next_valence_band_of_its_spin_eV": 0.38, "distance_to_the_valence_top_of_the_other_spin_eV": 0.29}, "ground_state": {"method": "r²SCAN", "program": "dft", "energy_above_hull_meV_per_atom": 65, "magnetic_order": "ferromagnetic", "kind_of_order_is_decided_in_this_method": false}, "notes_on_the_results": {"notes": ["Electrons, whose edge lies at the zone-boundary point k = (0, 0, 0.5): 23.4 mₑ along b, 110 at 7° from c and 710 at 7° from the normal to the bc plane, with a harmonic mean of 56. Their density-of-states mass, that of one band with both spins which would hold as many carriers as all their valleys do, is 22.1 mₑ. At the edge's own wavevector, the next band of its spin lies 0.08 eV higher. Among the states within 0.1 eV of the edge, that vertical distance falls to zero. The other spin's edge lies about 0.01 eV higher.", "Holes, whose edge lies at the zone-boundary point k = (0, 0, 0.5): 630 mₑ at 11° from a, 790 along b and 2100 at 11° from the normal to the ab plane, with a harmonic mean of 900. Their density-of-states mass, that of one band with both spins which would hold as many carriers as all their valleys do, is 19.8 mₑ. At the edge's own wavevector, the next band of its spin lies 0.71 eV lower. Among the states within 0.1 eV of the edge, that vertical distance falls to about 0.38 eV. The other spin's edge lies about 0.29 eV lower.", "HSE06 puts the conduction bottom at zone-boundary point k = (1, 0, −0.5), so the electrons' masses may differ from these.", "HSE06 puts the valence top at Γ, so the holes' masses may differ from these.", "The gap of these bands, 0.62 eV, is well under HSE06's, 2.54, so their edges may be other states than the real ones, or have other shapes.", "The remaining notes are on the crystal's structure and ground state.", "The crystal's relaxation moved far from the starting structure.", "The crystal's relaxation began in space group R-3m with 18 atoms in the primitive cell, and didn't keep that symmetry.", "The magnetic order is undecided, since the orders that were compared may have ended in different structures or states."], "on_the_method": {"known_error": "We have no test on magnets or on bands as narrow as its electrons' and holes', whose masses depend strongly on the functional, and whose real carriers often hop as small polarons."}}, "run_times": {"this_property": ["r²SCAN single point with band energies, 4 runs (18 atoms, 400 k-points, spin-polarised): from 2.6 min (bands at 55 k-points) to 3.9 min (bands at 48 k-points) on 16 vCPUs (Intel Xeon), summing to 13 min.", "BoltzTraP2, band interpolation and Boltzmann transport (18 atoms, 9 bands, 67 irreducible k-points): 6 s on 4 vCPUs (AMD EPYC).", "Together these used 3.5 vCPU-hours."]}}